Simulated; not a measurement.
{"step": "HCOOH* → CHOH* + O*", "covered_by": "CO*, 4 in the cell, or 3.9 a nm²", "face": "Ir(111)", "about": "Part of a network of reactions for the thermal atomic layer deposition of Ir on itself. The slab was cut from the crystal at rev-vdW-DF2's lattice (a = 3.859 Å), and is 11.1 Å thick, with its lowest 67% of atoms held. In rev-vdW-DF2's tests of this slab with Cl, CO and an adatom, a finer k-mesh than the energies' moved an energy of adsorption by up to 0.02 eV (1.0%), a wider cell (where the site was the same) by 0.05 eV (2.3%), and more held layers by 0.06 eV (2.9%), where the percentages are of those energies' mean size.", "method": "Plane-wave PAW DFT in our DFT code. rev-vdW-DF2 made the structures and vibrations, from starts that learned potentials proposed, and r²SCAN+rVV10, optB88-vdW and RPBE are single points on those structures. optB88-vdW is close kin to rev-vdW-DF2, so their agreement shows little. RPBE has no dispersion, so it binds large fragments too weakly, to the slab and to each other. A star marks what is adsorbed. Energies are electronic, with no zero-point energy unless they say so. PET-MAD ran with D3 dispersion. The slab is Ir96, with its lowest 64 atoms held, in a cell of 1.03 nm² by 27.5 Å, with a dipole correction. Its k-mesh is 2×2 shifted for structures and 3×3 shifted for energies, which are extrapolated from a Gaussian smearing of 0.2 eV. Each energy had a search for lower electronic states. rev-vdW-DF2's also tested for a magnet, and the other methods have spin only where it found one. In a bond or a structure the slab's atoms are marked (s) and the layer's (l), and z is from the slab's highest atom under the layer alone. Atoms count as bonded within 1.22 times the sum of their covalent radii plus 0.1 Å, and hollows of different stacking aren't told apart. Wavenumbers are with the slab held still, so by the reduced mass the stretch of a bond to one of its atoms is too low, by up to about half where that atom is much the lighter. The layer is held still too, so the stretch of a heavy atom's bond to one of its light atoms can be several times too low. The layer's copies are spectators, and whatever the equation names is added to them. Every structure has that same count, which stay whole on the slab but are arranged anew, and its energy is taken against the layer alone, as its own search arranged it, which needn't be the lowest way. What is added can squeeze the spectators into the rest of a small cell, which can cost more than on a wide face at this coverage. Only a metal atom that is added, bare or in a complex, may bond to spectators, and not if one of its ligands is their like. Any other bond to one counts as another species, and so as another step. Whether such a layer would form, or last at a process's temperature, isn't tested here. Each reactant and product is at its lowest found, in a cell of its own with the whole layer.", "the_layer_alone_in_rev-vdW-DF2": {"copies_by_their_bonds": {"C to 1 Ir": 4}}, "search": "The learned potential PET-MAD began 18 scans and 40 guesses with the bonds half made, tried tops in 64 further arrangements of the spectators, and refined the lowest. DFT tried 3 of its lowest paths, and a lower one may exist. Moves between sites, of the spectators too, are taken to be faster than the step.", "known_errors": ["Against 15 barriers of small molecules on Ru, Rh, Ir and NiAl, derived from measurements (three are those of functionals that match molecular beams, one of them RPBE), the mean absolute error was 0.41 eV (46% of the mean size) in rev-vdW-DF2, 0.50 (55%) in r²SCAN+rVV10, 0.35 (39%) in optB88-vdW and 0.16 (18%) in RPBE. On average rev-vdW-DF2 put the 7 from the gas 0.56 eV (77%) too low, the 5 splittings on the surface 0.29 eV (31%) too low and the 3 recombinations 0.28 eV (22%) too high. In rev-vdW-DF2, 29 differences between them of over 0.2 eV (0.87 on average) were 58% off, and 86% had the right sign. So rev-vdW-DF2 missed our pass mark (0.2 eV and 25%, with differences under 50% off and 85% right in sign). RPBE met it. Trends between faces are barely tested. No measured case had a halogen, a precursor or a large ligand, or was on Mo or a silicide.", "That check is of clean faces. Among spectators only two values were checked, water's binding among O on Ru and CO's barrier to burning among O on Rh (with 0.44 of a layer, against the measured 0.5), and the mean absolute error was 0.18 eV (20% of the mean size) in rev-vdW-DF2, 0.33 (37%) in r²SCAN+rVV10, 0.18 (21%) in optB88-vdW and 0.27 (30%) in RPBE. These are too few for a pass.", "A lower arrangement may exist. A fragment that is no step's reactant has seldom had such a start.", "Of 161 random states and tops on covered faces, a search twice as long from another seed found one lower by over 0.1 eV for 29 (18%), by 1.12 eV at most, and only a higher one for 25. It found one for 1 of the 2 that had none.", "In 14 random cases with no spin in the narrower cells, VASP's r²SCAN+rVV10 gave the saddles' heights over their two ends within 0.008 eV of this program's on average (1.0% of their mean size), and 0.04 eV at worst."], "outcome": "The top is a saddle that was converged on DFT's forces, with a negative curvature along its mode. DFT relaxations from its two sides gave the structures before and after it. Those could stop at 0.05 eV/Å, so either may be a shelf and no true minimum.", "top_above_the_reactants_eV": {"covered": {"rev-vdW-DF2": 1.06, "r²SCAN+rVV10": 1.12, "optB88-vdW": 1.09, "RPBE": 1.27, "range": "0.21 eV, 19% of their mean size (0.06 eV without RPBE)"}, "clean": {"rev-vdW-DF2": 0.9, "r²SCAN+rVV10": 0.94, "optB88-vdW": 0.92, "RPBE": 1.16}}, "top_above_the_free_molecule_eV": {"covered": {"rev-vdW-DF2": 0.39, "r²SCAN+rVV10": 0.19, "optB88-vdW": 0.39, "RPBE": 1.49, "range": "1.30 eV, 211% of their mean size (0.20 eV without RPBE)", "signs": "agree"}, "clean": {"rev-vdW-DF2": 0.16, "r²SCAN+rVV10": -0.02, "optB88-vdW": 0.17, "RPBE": 1.1}}, "top_above_the_products_eV": {"covered": {"rev-vdW-DF2": 0.74, "r²SCAN+rVV10": 0.83, "optB88-vdW": 0.74, "RPBE": 0.78, "range": "0.09 eV, 12% of their mean size (0.09 eV without RPBE)"}, "clean": {"rev-vdW-DF2": 0.76, "r²SCAN+rVV10": 0.84, "optB88-vdW": 0.76, "RPBE": 0.84}}, "reaction_energy_eV": {"covered": {"rev-vdW-DF2": 0.32, "r²SCAN+rVV10": 0.28, "optB88-vdW": 0.35, "RPBE": 0.49, "range": "0.21 eV, 58% of their mean size (0.07 eV without RPBE)", "signs": "agree"}, "clean": {"rev-vdW-DF2": 0.15, "r²SCAN+rVV10": 0.1, "optB88-vdW": 0.16, "RPBE": 0.32}}, "rise_of_the_top_from_the_clean_face_eV": {"rev-vdW-DF2": 0.23, "r²SCAN+rVV10": 0.21, "optB88-vdW": 0.22, "RPBE": 0.39, "range": "0.18 eV, 69% of their mean size (0.02 eV without RPBE)", "signs": "agree"}, "rates": {"about": "By transition-state theory, at kT/h over the highest in free energy of the top and the two sides, with no tunnelling, diffusion or count of equivalent paths. Where two fragments meet, a constant is per site, and is to be multiplied by both coverages. The adsorbate's atoms vibrate harmonically on a rigid slab, with imaginary modes and those under 50 cm⁻¹ raised to that, which understates the entropy of what is loosely bound. They leave out the layer's own vibrations and the entropy of its arrangements.", "°C": [200, 300, 400], "forward": {"rev-vdW-DF2_zero_point_change_to_the_top_eV": -0.04, "rev-vdW-DF2_prefactor_over_the_top_at_300_°C_per_s": "1.3e+12", "log10_rate_constant_per_s": {"rev-vdW-DF2": [1.2, 3.2, 4.5], "r²SCAN+rVV10": [0.6, 2.7, 4.1], "optB88-vdW": [0.9, 2.9, 4.3], "RPBE": [-1.0, 1.3, 2.9], "range": [2.2, 1.9, 1.6], "range_without_RPBE": [0.6, 0.5, 0.4]}}, "backward": {"rev-vdW-DF2_zero_point_change_to_the_top_eV": -0.01, "rev-vdW-DF2_prefactor_over_the_top_at_300_°C_per_s": "1.4e+12", "log10_rate_constant_per_s": {"rev-vdW-DF2": [4.4, 5.8, 6.7], "r²SCAN+rVV10": [3.4, 4.9, 6.0], "optB88-vdW": [4.4, 5.8, 6.7], "RPBE": [3.9, 5.4, 6.4], "range": [1.0, 0.9, 0.7], "range_without_RPBE": [1.0, 0.9, 0.7]}}, "from_the_gas": {"about": "Of an ideal gas that is trapped at every collision, and then either leaves or takes this step, on 15 sites a nm². It assumes a free way to where the path begins, which may be a ready hole in the layer, so the real chance may be orders of magnitude lower.", "collisions_per_site_and_s_at_10_Pa": [12000.0, 11000.0, 10000.0], "log10_chance_per_collision_if_the_way_in_is_free": {"rev-vdW-DF2": [-9.1, -8.3, -7.6], "r²SCAN+rVV10": [-6.9, -6.4, -6.1], "optB88-vdW": [-9.0, -8.2, -7.6], "RPBE": [-20.7, -17.9, -15.9], "range": [13.8, 11.5, 9.8], "range_without_RPBE": [2.2, 1.9, 1.5]}}}, "in_rev-vdW-DF2": {"apart": {"HCOOH*": "O to 1 Ir", "CHOH*": "C to 1 Ir", "O*": "O to 3 Ir"}, "along_the_path": {"before": {"eV_against_the_top_on_the_structures_mesh": -0.46, "parting_O1–C2_Å": 1.43, "bonded": "O to 2 Ir; C to 1 Ir"}, "top": {"eV_against_the_top_on_the_structures_mesh": 0.0, "parting_O1–C2_Å": 2.04, "bonded": "O to 2 Ir; C to 1 Ir"}, "after": {"eV_against_the_top_on_the_structures_mesh": -0.68, "parting_O1–C2_Å": 3.14, "bonded": "O to 3 Ir; C to 1 Ir"}}, "at_the_top": {"bonds_to_the_slab_Å": {"O1–Ir(s)": [2.03, 2.06], "C2–Ir(s)": [1.99]}, "own_bonds_Å": {"C2–H3": 1.1, "C2–O4": 1.31, "O4–H5": 0.99}, "bader_charge_e": -0.53, "bader_charges_e": {"O1": -0.74, "C2": 0.64, "H3": 0.1, "O4": -1.07, "H5": 0.55}, "work_function_eV": {"the_layer_alone": 5.99, "with_it": 5.92}, "wavenumbers_cm-1": "322i 109 142 268 302 369 490 570 609 958 1159 1259 1353 3022 3243", "to_the_nearest_spectators_Å": ["C2–C(l) 3.25", "H5–C(l) 3.34", "O1–C(l) 3.57"], "structure_Å": "O1 0.00 0.00 1.35; C2 1.70 -1.02 1.82; H3 2.04 -0.14 2.38; O4 1.34 -1.97 2.64; H5 1.14 -2.80 2.12; Ir(s) 0.75 1.10 -0.18; Ir(s) -0.61 -1.20 -0.20; Ir(s) 2.13 -1.27 -0.11; C(l) 4.94 -1.25 1.84; C(l) -2.12 -3.45 1.82; C(l) -0.62 3.48 1.84"}}, "notes": ["In RPBE the reactant lies above the free molecule at this structure, so barriers and rates from that state mean little there."], "run_times": ["a search for a fragment's layers with the learned potential PET-MAD (136 atoms): 3,047 s on 16 vCPUs (AMD EPYC).", "anneals by molecular dynamics, and relaxations with a learned potential, and not DFT (104 atoms): 102 s on one shared H100.", "relaxations with a learned potential, and not DFT (104 atoms): 1 s on one shared H100.", "rev-vdW-DF2 relaxation of a slab in our DFT code, 5 runs (104 atoms): 62 to 162 s each on 16 vCPUs (AMD EPYC).", "rev-vdW-DF2 single point on a slab in our DFT code, with a search for lower electronic states, 3 runs (104 to 109 atoms): 61 to 1,054 s each on 16 vCPUs (AMD EPYC, Intel Xeon).", "a search for a fragment's poses with the learned potential PET-MAD (101 atoms): 772 s on 16 vCPUs (AMD EPYC).", "a search for a step's saddles with the learned potential PET-MAD, 2 runs (101 to 109 atoms): 635 to 1,448 s each on 16 vCPUs (AMD EPYC, Intel Xeon).", "a search for a fragment's poses among spectators with the learned potential PET-MAD (109 atoms): 335 s on 16 vCPUs (AMD EPYC).", "rev-vdW-DF2 search for a saddle and its ends in our DFT code, with the learned potential PET-MAD choosing the steps (109 atoms): 2,025 s on 16 vCPUs (Intel Xeon).", "r²SCAN+rVV10 single point on a slab in our DFT code, with a search for lower electronic states, 2 runs (104 to 109 atoms): 226 to 239 s each on 16 vCPUs (AMD EPYC).", "optB88-vdW single point on a slab in our DFT code, with a search for lower electronic states, 2 runs (104 to 109 atoms): 69 to 254 s each on 16 vCPUs (AMD EPYC, Intel Xeon).", "RPBE single point on a slab in our DFT code, with a search for lower electronic states, 2 runs (104 to 109 atoms): 55 to 65 s each on 16 vCPUs (AMD EPYC).", "rev-vdW-DF2 force constants of an adsorbate by finite differences in our DFT code (109 atoms): 1,342 s on 16 vCPUs (Intel Xeon)."]}